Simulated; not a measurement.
{"formula": "Cu3VTeS3", "space_group": "R3m", "property": "band gap", "method": {"name": "HSE06, without phonons or spin–orbit coupling, but for the values that name the coupling", "program": "dft", "known_error": "In our tests on nine compounds of Cu with an early transition metal, HSE06 was usually too wide, by 0.3 eV on average, and in two such oxides of Ag it was within 0.25."}, "notes": ["The change that spin–orbit coupling makes to the gap is from HSE06 made self-consistent with it.", "Coordinates of k are in the reciprocal axes of the conventional cell."], "structure": {"cell": {"a": 7.945, "c": 9.149}, "sites": [["Cu", "9b", 0.1621, 0.8379, 0], ["V", "3a", 0, 0, 0.1691], ["Te", "3a", 0, 0, 0.448], ["S", "9b", 0.1829, 0.8171, 0.7537]], "relaxed_in": "r²SCAN", "starting_structure": "a calculated one, made by putting other elements into a structure from the Materials Project or the Crystallography Open Database and relaxing it with the learned potential PET-OMat"}, "values": {"band_gap_eV": 1.64, "gap_type": "indirect", "valence_top_at": "zone-boundary point k = (0, 1, 0.5)", "conduction_bottom_at": "zone-boundary point k = (0.5, 0, 0.5)", "least_direct_gap_eV": 2.03, "least_direct_gap_at": "zone-boundary point k = (0.5, 0.5, 0)", "band_gap_with_spin_orbit_eV": 1.56, "least_direct_gap_with_spin_orbit_eV": 2.02}, "ground_state": {"method": "r²SCAN", "program": "dft", "energy_above_hull_meV_per_atom": 0, "band_gap_eV": 0.94, "band_gap_with_spin_orbit_eV": 0.88, "magnetic_order": "none"}, "run_times": {"this_property": ["HSE06 single point with band energies, 2 runs (8 atoms): 37 s (3×3×3 k-mesh, bands at 3 k-points) and 2.0 min (108 k-points, bands at 5 k-points) on 16 vCPUs (Intel Xeon).", "HSE06+SOC single point with band energies (8 atoms, 3×3×3 k-mesh, bands at 3 k-points): 2.3 min on 16 vCPUs (AMD EPYC).", "Together these used 79 vCPU-minutes."]}}